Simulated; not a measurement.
{"formula": "NaCeSiS4", "space_group": "P2_1/m", "property": "altermagnetism and spin splitting", "method": {"name": "r²SCAN", "program": "dft", "known_error": "Its classing of a given order agreed with a second analysis for all 137 antiferromagnets in our tests, so it is as sure as the calculated order and structure."}, "notes": ["These values belong to the calculated collinear order, which may well not be the real one, and another order would have others.", "In the calculated order, spins are opposed in half of the Ce–Ce pairs at 4.39 Å and in half at 5.05 Å. The real crystal's pattern can be another.", "The remaining notes are on the crystal's structure and ground state.", "r²SCAN leaves the 4f electron of trivalent Ce at the Fermi level, which can make an insulator a metal. A partly filled 4f shell has several states in r²SCAN, and a calculation can end in one that is up to 0.1 eV per atom above the lowest.", "r²SCAN can choose the wrong magnetic order, or give one to a crystal that really has none."], "caution": "The crystal's structure or ground state is in some doubt; see the notes after the results.", "values": {"is_altermagnet": false, "largest_spin_moment_within_a_sphere_μB": 0.99}, "structure": {"cell": {"a": 6.543, "b": 6.549, "c": 8.018, "beta": 105.44}, "sites": [["Na", "2e", 0.2527, 0.25, 0.0589], ["Ce", "2e", 0.2317, 0.25, 0.5559], ["Si", "2e", 0.7737, 0.25, 0.6985], ["S", "2e", 0.5704, 0.25, 0.8606], ["S", "2e", 0.6061, 0.25, 0.4305], ["S", "4f", 0.0139, 0.001, 0.2563]], "relaxed_in": "r²SCAN", "starting_structure": "a calculated one from the Alexandria database"}, "ground_state": {"method": "r²SCAN", "program": "dft", "energy_above_hull_meV_per_atom": 0, "magnetic_order": "antiferromagnetic"}, "notes_on_the_results": {"notes": ["It isn't an altermagnet, since a translation takes one spin's atoms to the other's, which makes the two spins' bands the same at every k-point. None of the orders that were searched is one.", "The remaining notes are on the crystal's structure and ground state.", "Beside the open 4f shell of trivalent Ce, the gap in r²SCAN usually opens at the 4f levels, and one of this size was typically a third of HSE06's in our tests."]}}